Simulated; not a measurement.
{"formula": "Sr8AuIn2", "space_group": "C2/m", "property": "Bader charges", "method": {"name": "r²SCAN, with Bader's analysis of the density", "program": "our DFT code", "known_error": "In our tests on over 100 crystals, our DFT code's and VASP's mean charges of an element differed by 0.01 e in the median, and by about 0.3 e at most, in perchlorates, where our DFT code's match a calculation with all the electrons."}, "notes": ["Sites are numbered by element in the order of the structure's list, and are given only where an element's atoms differ by 0.05 e or more.", "A Bader charge is not an oxidation state: in a salt it's usually smaller, and in an alloy it also counts how the atoms share the space.", "Our own script averages the atoms' charges, and gives any maximum of the density on a bond between two like atoms of a non-metal or metalloid to those atoms.", "Electrons between the atoms, as in an electride, count as an atom's unless the density has a maximum there.", "The values leave out spin–orbit coupling."], "structure": {"cell": {"a": 20.439, "b": 5.74, "c": 7.835, "beta": 107.8}, "sites": [["Sr", "4i", 0.095, 0, 0.4284], ["Sr", "4i", 0.1574, 0, 0.9573], ["Sr", "4i", 0.2901, 0, 0.6957], ["Sr", "4i", 0.4719, 0, 0.2048], ["Au", "2a", 0, 0, 0], ["In", "4i", 0.3175, 0, 0.2903]], "relaxed_in": "r²SCAN", "starting_structure": "a calculated one from the Alexandria database"}, "values": {"mean_charges_e": {"Sr": 1.08, "Au": -2.96, "In": -2.85}, "charges_of_unlike_sites_e": {"Sr1": 0.99, "Sr2": 1.16, "Sr3": 1.09, "Sr4": 1.08}, "mean_basin_volumes_Å3": {"Sr": 28.1, "Au": 69.0, "In": 72.0}}, "ground_state": {"method": "r²SCAN", "program": "our DFT code", "energy_above_hull_meV_per_atom": 38, "magnetic_order": "none"}, "run_times": {"this_property": ["Our DFT code, r²SCAN single point with Bader charges (11 atoms, 200 k-points): 19 s on 16 vCPUs (AMD EPYC)."]}}